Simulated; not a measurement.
{"formula": "La2Ru2Sn", "space_group": "C2/c", "property": "Mössbauer parameters", "of": {"nucleus": "119Sn"}, "method": {"name": "r²SCAN", "program": "dft", "known_error": "In our tests its isomer shifts missed 27 measured ones by 0.12 mm/s on average, and its splittings were typically a quarter off, and too large for tin(II)."}, "notes": ["The parameters are for atoms at rest. Velocities are for the γ ray of 23.87 keV. The splitting has the sign of eQVzz, for the excited level's tabulated quadrupole moment Q of −132 mb (Stone, IAEA, INDC(NDS)-0833, 2021).", "The isomer shift is against CaSnO₃ or SnO₂, from the density at the nucleus by a straight line that is fitted to the measured shifts of 27 sites. How well it ranks similar crystals hasn't been tested.", "Spin–orbit coupling is left out, which can move the gradients at and beside Sn. In our tests it moved some heavy elements' by next to nothing, and Bi's in Bi₂Se₃ by over half."], "structure": {"cell": {"a": 10.22, "b": 5.835, "c": 8.272, "beta": 105.61}, "sites": [["La", "8f", 0.1433, 0.1527, 0.1452], ["Ru", "8f", 0.146, 0.3438, 0.5104], ["Sn", "4e", 0, 0.6258, 0.25]], "relaxed_in": "r²SCAN", "starting_structure": "a calculated one from the Open Quantum Materials Database"}, "values": {"sites": {"Sn": {"isomer_shift_mm_per_s": 1.72, "quadrupole_splitting_mm_per_s": 0.78, "Vzz_1e21_V_per_m2": -9.44, "asymmetry": 0.11, "Vzz_axis": "at 18° to its shortest bond (to Ru)"}}}, "ground_state": {"method": "r²SCAN", "program": "dft", "energy_above_hull_meV_per_atom": 34, "magnetic_order": "none"}, "notes_on_the_results": {"notes": ["By Löwdin's projections, Sn's valence shell holds 1.33 s and 2.85 p electrons, of which the p orbital along the axis of Vzz holds 1.00 electrons, and the two across it 0.93 each on average. These counts move charge from anions to cations, so they compare only between sites with like neighbours, and to about 0.03 electron. In our tests an imbalance of under 0.2 electron followed the gradient poorly. In a few test crystals an s electron was worth about +3.6 mm/s of shift, and a p electron −0.4."]}, "run_times": {"this_property": ["r²SCAN single point with electric field gradients, 2 runs (10 atoms): 22 s (810 k-points) and 42 s (1,764 k-points) on 16 vCPUs (AMD EPYC).", "r²SCAN single point (10 atoms, 405 k-points): 24 s on 16 vCPUs (AMD EPYC).", "Together these used 23 vCPU-minutes."]}}